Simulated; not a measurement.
{"formula": "Ru5ZnAl6", "space_group": "Immm", "property": "electric field gradients and quadrupole couplings", "method": {"name": "r²SCAN", "program": "dft", "known_error": "In our tests on 74 crystals, 83 quadrupole couplings of various elements lay typically 10% from the measured ones, and within 25% four times in five, though small ones can be far off."}, "notes": ["The gradients are for atoms at rest. Vzz is the tensor's principal value of largest size. A coupling is the size of eQVzz/h, for the isotope's tabulated quadrupole moment Q (Stone, IAEA, INDC(NDS)-0833, 2021). A site's number counts its element's sites in the structure's order."], "caution": "Some of these results are doubtful; see the notes after them.", "values": {"sites": {"Ru1": {"Vzz_1e21_V_per_m2": 10.8, "asymmetry": 0.02, "isotope": "101Ru", "quadrupole_coupling_size_MHz": 121, "highest_NQR_line_MHz": 36.2}, "Ru2": {"Vzz_1e21_V_per_m2": -2.74, "asymmetry": 0.77, "isotope": "101Ru", "quadrupole_coupling_size_MHz": 30.5, "highest_NQR_line_MHz": 8.38}, "Ru3": {"Vzz_1e21_V_per_m2": -1.72, "asymmetry": 0.15, "isotope": "101Ru", "quadrupole_coupling_size_MHz": 19.2, "highest_NQR_line_MHz": 5.73}, "Zn": {"Vzz_1e21_V_per_m2": 3.65, "asymmetry": 0.84, "isotope": "67Zn", "quadrupole_coupling_size_MHz": 10.8, "highest_NQR_line_MHz": 2.92}, "Al1": {"Vzz_1e21_V_per_m2": 1.44, "asymmetry": 0.29, "Vzz_axis": "along a", "isotope": "27Al", "quadrupole_coupling_size_MHz": 5.11, "highest_NQR_line_MHz": 1.51}, "Al2": {"Vzz_1e21_V_per_m2": 1.39, "asymmetry": 0.22, "Vzz_axis": "along its bonds to Ru and Zn", "isotope": "27Al", "quadrupole_coupling_size_MHz": 4.94, "highest_NQR_line_MHz": 1.47}}}, "structure": {"cell": {"a": 4.201, "b": 6.132, "c": 12.476}, "sites": [["Ru", "2a", 0, 0, 0], ["Ru", "4i", 0, 0, 0.3504], ["Ru", "4j", 0.5, 0, 0.1705], ["Zn", "2d", 0.5, 0, 0.5], ["Al", "4h", 0, 0.2786, 0.5], ["Al", "8l", 0, 0.2359, 0.1736]], "relaxed_in": "r²SCAN", "starting_structure": "a calculated one from the Alexandria database"}, "ground_state": {"method": "r²SCAN", "program": "dft", "energy_above_hull_meV_per_atom": 0, "magnetic_order": "none"}, "notes_on_the_results": {"notes": ["By Löwdin's projections, Al1's p orbital along the axis of Vzz holds 0.73 electrons, and the two across it 0.76 each on average; Al2's p orbital along the axis of Vzz holds 0.74 electrons, and the two across it 0.72 each on average. These counts move charge from anions to cations, so they compare only between sites with like neighbours, and to about 0.03 electron. In our tests an imbalance of under 0.2 electron followed the gradient poorly.", "At Ru1, Ru2, Ru3 and Zn, a coarser mesh of k-points may change the gradient by up to a quarter, or by 0.04 × 10²¹ V/m² where it is small.", "Where the asymmetry is near 1, Vzz's sign and axis say little."]}, "run_times": {"this_property": ["r²SCAN single point with electric field gradients (12 atoms, 1,125 k-points): 13 s on 16 vCPUs (AMD EPYC).", "r²SCAN single point with electric field gradients (12 atoms, 540 k-points): 24 s on 4 vCPUs (AMD EPYC).", "r²SCAN single point (12 atoms, 540 k-points): 33 s on 4 vCPUs (AMD EPYC).", "Together these used 7.3 vCPU-minutes."]}}